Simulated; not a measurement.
{"fragment": "Ti(HF)NF2", "formula": "TiHNF3", "face": "TiN(100)", "about": "Part of a network of reactions for the thermal atomic layer deposition of TiN on itself. The slab was cut from the crystal at rev-vdW-DF2's lattice (a = 4.230 Å), and is 6.4 Å thick, with its lowest 50% of atoms held and N and Ti outermost. In rev-vdW-DF2 it had the lowest surface energy of 6 endings with the film's own formula, of 6 low-index faces that aren't polar, each in its smallest cell. In rev-vdW-DF2's tests of this slab with Cl, CO and an adatom, a finer k-mesh than the energies' moved an energy of adsorption by up to 0.03 eV (1.4%), a wider cell (where the site was the same) by 0.010 eV (0.5%), and more held layers by 0.12 eV (6.2%), where the percentages are of those energies' mean size. Its low work function can bring the program's warning of density in the vacuum, but 7.5 Å more vacuum moved the energies of NH₃, NH₂ and Br by under 0.001 eV (0.1% of their binding). Vibrations are taken on a rigid slab, so by the reduced mass the stretch of a bond to one of its N, other than H's, can be a quarter or more too low.", "method": "Plane-wave PAW DFT. rev-vdW-DF2 made the structures and vibrations, from starts that learned potentials proposed, and r²SCAN+rVV10, optB88-vdW and RPBE are single points on those structures. optB88-vdW is close kin to rev-vdW-DF2, so their agreement shows little, and RPBE has no dispersion, so it binds large fragments too weakly. A star marks what is adsorbed. Each fragment is alone in its cell on a clean face, where a film that grows is crowded and rough. Energies are electronic, with no zero-point energy unless they say so. The slab is Ti48N48, with its lowest 48 atoms held, in a cell of 1.07 nm² by 25 Å, with a dipole correction. Its k-mesh is 2×2 shifted for structures and 3×3 for energies, which are extrapolated from a Gaussian smearing of 0.2 eV. Each energy had a search for lower electronic states. rev-vdW-DF2's also tested for a magnet, and the other methods have spin only where it found one. Free molecules and solids were relaxed in rev-vdW-DF2 too, in cells and meshes of their own, and each method has one cutoff for them and the slab. Atoms count as bonded within 1.22 times the sum of their covalent radii plus 0.1 Å, and hollows of different stacking aren't told apart. Wavenumbers are with the slab held still, so by the reduced mass the stretch of a bond to one of its atoms is too low, by up to about half where that atom is much the lighter.", "search": "The learned potential PET-MAD relaxed 112 starts, which were made by docking it at random sites. It then tried 96 changes to the lowest. Another learned potential relaxed 144 more starts. DFT relaxed 3 of the proposed structures.", "known_errors": ["Against 9 binding energies of H, O and small molecules on Ru, Rh and Ir, derived from measurements, the mean absolute error was 0.33 eV (29% of the mean size) in rev-vdW-DF2, 0.49 (43%) in r²SCAN+rVV10, 0.33 (29%) in optB88-vdW and 0.29 (25%) in RPBE. In rev-vdW-DF2, all of them were too strong. RPBE's error is mostly that of NH₃ and two alkanes, which it binds too weakly or not at all. In rev-vdW-DF2, 7 differences between them of over 0.2 eV (0.61 on average) were 25% off, and 100% had the right sign. So rev-vdW-DF2 missed our pass mark (0.2 eV and 25%, with differences under 50% off and 85% right in sign). Trends between faces are barely tested. No measured case had a halogen, a precursor or a large ligand, or was on Mo or a compound.", "In all 26 whole reactions that were checked against tabulated enthalpies (of metal halides, carbonyls and RuO₄), all four methods put the way from the gaseous precursor to the film too far uphill, by a mean 1.6 to 1.9 eV a molecule (47% to 57% of the mean size). Their spread doesn't show this error, and how it's shared among the steps is unknown.", "A random 75 early fragments were searched again, about three times as hard and from another seed. In rev-vdW-DF2 that found a state over 0.1 eV lower (3% of a mean formation energy) in 6 of them, by at most 0.8 eV. The larger ones among them had had about 50 to 65 starts on PET-MAD, where later ones have 112."], "first_starts_that_became_something_else_on_PET-MAD": {"TiNF3* + H*": 49, "Ti(NH)F3*": 28, "TiNF2* + HF*": 12, "Ti(NH)F2* + F*": 1}, "formation_energy_eV": {"reaction": "Ti(solid) + 3 HF(g) + NH3(g) → Ti(HF)NF2* + 2.5 H2(g)", "rev-vdW-DF2": -5.06, "r²SCAN+rVV10": -5.69, "optB88-vdW": -5.51, "RPBE": -3.7, "range": "1.99 eV, 40% of their mean size (0.63 eV without RPBE)", "signs": "agree"}, "in_rev-vdW-DF2": {"bonded": "Ti to 1 N and 4 Ti; F to 1 Ti (×3); N to 1 Ti", "bonds_to_the_slab_Å": {"Ti1–N(s)": [1.96], "Ti1–Ti(s)": [2.74, 2.96, 3.11, 3.27], "F2–Ti(s)": [2.42], "F4–Ti(s)": [2.37], "F5–Ti(s)": [2.15], "N6–Ti(s)": [1.89]}, "own_bonds_Å": {"F2–H3": 1.0, "Ti1–F4": 2.03, "Ti1–F5": 1.94, "Ti1–N6": 1.72}, "bader_charge_e": -0.87, "bader_charges_e": {"Ti1": 1.86, "F2": -0.77, "H3": 0.71, "F4": -0.77, "F5": -0.74, "N6": -1.16}, "work_function_eV": {"clean": 3.17, "with_it": 3.76}, "d_band_centre_of_the_bonded_atoms_when_clean_eV": 0.79, "largest_move_of_a_slab_atom_Å": 0.31, "wavenumbers_cm-1": "80 121 145 152 157 173 203 252 286 294 331 440 517 570 847 916 1026 2647", "poses_and_their_eV_above_it_on_the_structures_mesh": [["Ti to 1 N and 4 Ti; F to 1 Ti (×3); N to 1 Ti", 0.0], ["Ti to 1 N and 4 Ti; F to 1 Ti (×2); N to 1 Ti", 0.02]], "structure_Å": "Ti1 0.00 0.00 2.02; F2 0.01 -2.55 2.27; H3 -0.92 -2.17 2.29; F4 -1.77 -0.98 2.24; F5 1.94 0.02 2.09; N6 -0.44 1.66 2.01; Ti(s) -2.19 -0.71 -0.08; Ti(s) 0.39 -2.45 -0.12; Ti(s) -0.49 1.92 0.13; Ti(s) 2.12 0.15 -0.05; N(s) -0.04 -0.27 0.07"}, "doubts": ["Some of these results are doubtful; see the notes after them."], "notes_on_the_results": {"doubts": ["In DFT 1 of its 3 starts didn't stay whole, and the lowest of those became Ti(NH)F3*, so this minimum may be a high and short-lived one, whose energy is no guide to how strongly the face binds it."]}, "run_times": ["a search for a fragment's poses with the learned potential PET-MAD (102 atoms): 1,265 s on 16 vCPUs (Intel Xeon).", "relaxations with a learned potential, and not DFT (102 atoms): 22 s on one shared H100.", "rev-vdW-DF2 relaxation of a slab, 4 runs (96 to 102 atoms): 72 to 546 s each on 16 vCPUs (Intel Xeon).", "rev-vdW-DF2 single point on a slab, with a search for lower electronic states, 4 runs (96 to 102 atoms): 53 to 1,122 s each on 16 vCPUs (AMD EPYC, Intel Xeon).", "r²SCAN+rVV10 single point on a slab, with a search for lower electronic states, 2 runs (96 to 102 atoms): 141 to 585 s each on 16 vCPUs (AMD EPYC, Intel Xeon).", "optB88-vdW single point on a slab, with a search for lower electronic states, 2 runs (96 to 102 atoms): 53 to 62 s each on 16 vCPUs (AMD EPYC).", "RPBE single point on a slab, with a search for lower electronic states, 2 runs (96 to 102 atoms): 42 to 125 s each on 16 vCPUs (AMD EPYC, Intel Xeon).", "rev-vdW-DF2 force constants of an adsorbate by finite differences in the DFT code (102 atoms): 543 s on 16 vCPUs (AMD EPYC)."]}